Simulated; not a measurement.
{"what": "Decomposition of AlH2F in the gas", "formula": "AlH2F", "about": "The first step by which one uncharged molecule falls into two, in the gas, which competes with atomic layer deposition. Routes of several steps, chains of radicals, reactions between molecules and those on surfaces weren't searched, and any of them can be far faster. The molecule is a precursor, a co-reactant or a possible by-product of a cycle that deposits a conductor, and may never have been made. Formulas show which atoms are joined, and no multiple bonds.", "method": {"program": "The DFT code, in Gaussian basis sets, with all electrons and scalar relativity (X2C), but for the values that are marked as in plane waves.", "search": "The learned potential OrbMol-v2 searched each species' shapes, conformers and spins. It also ranked the breaking of every bond outside a ring, and the usual eliminations, in which an atom or group moves through a ring of up to six to another that then leaves. It sought the saddles of up to six with low products. DFT followed the loss of each ligand from a metal, and what the potential found likeliest of the rest. Retro-ene steps, those that break two bonds of a ring, and most within one alkyl group weren't searched.", "structures": "The lowest few forms of each low spin, and the saddles, were relaxed in PBE0-D3(BJ), which also gave the harmonic vibrations. That used x2c-TZVPPall on C and H, and the energies' basis on other atoms.", "energies": "Single points on those structures, each with a search for lower electronic states, in x2c-TZVPPall (quadruple zeta from K on) with added diffuse functions, and with no counterpoise correction. Open shells are unrestricted, and so is a singlet where that lowers it. Each species has the spin that is lowest in ωB97M-V, which is the main method, and a saddle has the molecule's. ωB97M(2) is a double hybrid, which can fail badly for a partly filled d shell.", "CCSD(T)": "On restricted Hartree–Fock orbitals, in x2c-TZVPPall, plus MP2's change on going to x2c-QZVPPall with added diffuse functions. Hf to Hg instead have cc-pwCVTZ-PP and cc-pwCVQZ-PP, with core potentials. The valence is correlated, with any shells just under it. It isn't extrapolated to a complete basis.", "plane_waves": "Four functionals that are used on metals' surfaces are shown for comparison, and enter no rate. They are PAW single points on the same structures and spins, with 10 Å or more between periodic images, and cutoffs centred on 510 or 570 eV. RPBE has no dispersion, and optB88-vdW is close kin to rev-vdW-DF2, so their agreement shows little.", "thermal_terms": "An ideal gas of rigid rotors with unscaled harmonic vibrations, in one conformer. The entropy of modes under about 100 cm⁻¹ is damped by Grimme's formula. All the methods share these terms, and the spin–orbit shift.", "charges_and_bond_orders": "Intrinsic charges come from the DFT code's own form of intrinsic atomic orbitals, and bond orders are Wiberg–Mayer indices in similar orbitals.", "rates": "A channel with a saddle has transition-state theory's rate, with no tunnelling. One without is a rough ceiling, as no path was calculated: the equilibrium constant, times the rate at which its products would rejoin at every collision of hard spheres 5 Å across. That ceiling and kT/h cap every channel. A barrier to rejoining, a change of spin or the need to line up can make the real rate lower by powers of ten. Each is then slowed to 100 Pa of N2 by Lindemann and Hinshelwood's formula, with strong collisions and harmonic states. They're forward rates alone, and an error of 10 kJ/mol changes one 8-fold at 300 °C. The shared entropies' error can be tenfold too, and isn't in the spread."}, "check_against_measurements": "A check on 9 measured activation energies (of β-hydride elimination from alkyls of B, Al and Ga, and of the decay of SiH4, Si2H6 and GeH4) missed its marks, as only 5 gave a saddle in PBE0. With ωB97M-V added for such saddles, 9 of the same cases give one, and ωB97M-V is off by a mean of 10 kJ/mol (6.3%), and most on Si2H6, whose saddle lies under its products. Its changes between like molecules are 83% off, and too few are clear for a verdict. On 36 measured main-group bond enthalpies (nearly all to H, halogens or alkyls, and none of them to Ga or In), ωB97M-V is off by a mean of 10 kJ/mol (3.1%), and passes the marks that were set beforehand. Against 5 measured rates of silanes' and aluminium alkyls' eliminations at high pressure, the rates were off by a mean factor of 18.1 in ωB97M-V, 19.8 in PBE0-D3(BJ) and 86.0 in r²SCAN-D4. As free-energy barriers, in ωB97M-V, 8 differences between them of over 0.2 eV (0.68 on average) were 29% off, and 100% had the right sign. So ωB97M-V missed our pass mark (tenfold, with differences under 50% off and 85% right in sign). No transition metal's rate was checked, nor the slowing at low pressure.", "searched": {"starts_of_the_molecule": 20, "channels_ranked_by_the_learned_potential": 4, "saddles_sought": 2, "saddles_that_it_found": 2}, "doubts": ["Some of these results are doubtful; see the notes after them."], "channels": [{"reaction": "AlH2F → AlH + HF", "how": "H and F join and leave the same Al", "products_less_the_molecule": {"enthalpy_at_298_K_kJ_per_mol": {"ωB97M-V": 294.7, "PBE0-D3(BJ)": 294.6, "r²SCAN-D4": 321.4, "ωB97M(2)": 296.2, "CCSD(T)": 297.0}, "agreement": "They agree on its sign, and span 27 kJ/mol, or 9% of ωB97M-V's.", "the_same_in_plane_waves": {"rev-vdW-DF2": 294.2, "r²SCAN+rVV10": 326.1, "optB88-vdW": 301.2, "RPBE": 279.8}, "PBE0-D3(BJ)_entropy_at_298_K_and_1_bar_J_per_mol_K": 120}, "saddle": {"notes": "It's the lowest of 16 tries with the learned potential, refined in PBE0-D3(BJ). It was followed downhill to both sides in PBE0-D3(BJ).", "over_the_molecule": {"enthalpy_at_298_K_kJ_per_mol": {"ωB97M-V": 327.0, "PBE0-D3(BJ)": 315.6, "r²SCAN-D4": 318.6, "ωB97M(2)": 334.9, "CCSD(T)": 337.4}, "agreement": "They agree on its sign, and span 22 kJ/mol, or 7% of ωB97M-V's.", "the_same_in_plane_waves": {"rev-vdW-DF2": 295.5, "r²SCAN+rVV10": 320.8, "optB88-vdW": 304.0, "RPBE": 293.2}, "PBE0-D3(BJ)_entropy_at_298_K_and_1_bar_J_per_mol_K": 10}, "in_PBE0-D3(BJ)": {"imaginary_wavenumber_cm⁻¹": 1275, "breaking": [{"bond": "Al–H", "length_Å": 1.733, "PBE0_order": 0.62}, {"bond": "Al–F", "length_Å": 1.928, "PBE0_order": 0.49}], "forming": [{"bond": "F–H", "length_Å": 1.186, "PBE0_order": 0.32}], "atoms_Å": "Al 0.000 0.000 0.000; F -0.878 0.619 1.601; H -0.856 -0.550 1.403; H 0.570 1.268 -0.809"}}, "forward_rate_at_300_°C": {"log10_per_s_in_100_Pa_of_N2": {"ωB97M-V": -18.1, "PBE0-D3(BJ)": -17.2, "r²SCAN-D4": -17.4, "ωB97M(2)": -18.8, "CCSD(T)": -19.0}, "in_ωB97M-V": {"at_high_pressure": {"log10_per_s": -16.2, "Arrhenius_energy_kJ_per_mol": 331, "log10_of_the_prefactor_per_s": 14.0}, "log10_of_the_share_of_10_Pa_of_this_reactant_that_this_step_alone_would_split_at_equilibrium": -8.3}}}, {"reaction": "AlH2F → AlF + H2", "how": "H and H join and leave the same Al", "products_less_the_molecule": {"enthalpy_at_298_K_kJ_per_mol": {"ωB97M-V": 51.3, "PBE0-D3(BJ)": 63.2, "r²SCAN-D4": 72.9, "ωB97M(2)": 54.1, "CCSD(T)": 58.8}, "agreement": "They agree on its sign, and span 22 kJ/mol, or 42% of ωB97M-V's.", "the_same_in_plane_waves": {"rev-vdW-DF2": 44.9, "r²SCAN+rVV10": 72.6, "optB88-vdW": 47.2, "RPBE": 42.8}, "PBE0-D3(BJ)_entropy_at_298_K_and_1_bar_J_per_mol_K": 104}, "saddle": {"notes": "It's the lowest of 16 tries with the learned potential, refined in ωB97M-V. It was followed downhill to both sides in ωB97M-V. PBE0-D3(BJ) gave no saddle, so for this barrier the molecule's structure and vibrations are ωB97M-V's too.", "over_the_molecule": {"enthalpy_at_298_K_kJ_per_mol": {"ωB97M-V": 345.9, "PBE0-D3(BJ)": 321.5, "r²SCAN-D4": 315.6, "ωB97M(2)": 356.7, "CCSD(T)": 336.1}, "agreement": "They agree on its sign, and span 41 kJ/mol, or 12% of ωB97M-V's.", "the_same_in_plane_waves": {"rev-vdW-DF2": 306.3, "r²SCAN+rVV10": 315.0, "optB88-vdW": 311.9, "RPBE": 303.6}, "ωB97M-V_entropy_at_298_K_and_1_bar_J_per_mol_K": 6}, "in_ωB97M-V": {"imaginary_wavenumber_cm⁻¹": 1780, "breaking": [{"bond": "Al–H", "length_Å": 1.854, "PBE0_order": 0.64}, {"bond": "Al–H", "length_Å": 1.554, "PBE0_order": 0.75}], "forming": [{"bond": "H–H", "length_Å": 1.365, "PBE0_order": 0.21}], "atoms_Å": "Al 0.000 0.000 0.000; F -0.798 0.122 1.442; H -0.117 -1.802 -0.422; H 0.505 -0.862 -1.191"}}, "forward_rate_at_300_°C": {"log10_per_s_in_100_Pa_of_N2": {"ωB97M-V": -19.8, "PBE0-D3(BJ)": -17.7, "r²SCAN-D4": -17.2, "ωB97M(2)": -20.7, "CCSD(T)": -19.0}, "in_ωB97M-V": {"at_high_pressure": {"log10_per_s": -18.1, "Arrhenius_energy_kJ_per_mol": 350, "log10_of_the_prefactor_per_s": 13.8}, "log10_of_the_share_of_10_Pa_of_this_reactant_that_this_step_alone_would_split_at_equilibrium": 0.0}}}, {"reaction": "AlH2F → AlHF + H", "how": "a ligand leaves the metal", "products_less_the_molecule": {"enthalpy_at_298_K_kJ_per_mol": {"ωB97M-V": 358.6, "PBE0-D3(BJ)": 332.8, "r²SCAN-D4": 336.4, "ωB97M(2)": 354.5, "CCSD(T)": 355.8}, "agreement": "They agree on its sign, and span 26 kJ/mol, or 7% of ωB97M-V's.", "the_same_in_plane_waves": {"rev-vdW-DF2": 341.7, "r²SCAN+rVV10": 335.5, "optB88-vdW": 342.4, "RPBE": 322.2}, "PBE0-D3(BJ)_entropy_at_298_K_and_1_bar_J_per_mol_K": 120}, "ceiling_on_the_forward_rate_at_300_°C": {"log10_per_s_in_100_Pa_of_N2": {"ωB97M-V": -20.4, "PBE0-D3(BJ)": -18.2, "r²SCAN-D4": -18.5, "ωB97M(2)": -20.1, "CCSD(T)": -20.2}, "in_ωB97M-V": {"at_high_pressure": {"log10_per_s": -15.8, "Arrhenius_energy_kJ_per_mol": 359, "log10_of_the_prefactor_per_s": 16.9}, "log10_of_the_share_of_10_Pa_of_this_reactant_that_this_step_alone_would_split_at_equilibrium": -11.2}}}, {"reaction": "AlH2F → AlH2 + F", "how": "a ligand leaves the metal", "products_less_the_molecule": {"enthalpy_at_298_K_kJ_per_mol": {"ωB97M-V": 664.6, "PBE0-D3(BJ)": 634.7, "r²SCAN-D4": 646.9, "ωB97M(2)": 658.9, "CCSD(T)": 663.0}, "agreement": "They agree on its sign, and span 30 kJ/mol, or 4% of ωB97M-V's.", "the_same_in_plane_waves": {"rev-vdW-DF2": 667.2, "r²SCAN+rVV10": 652.8, "optB88-vdW": 664.5, "RPBE": 629.6}, "spin–orbit_shift_within_those_kJ_per_mol (only degenerate radicals' and atoms' first-order lowering)": -1.7, "PBE0-D3(BJ)_entropy_at_298_K_and_1_bar_J_per_mol_K": 131}, "ceiling_on_the_forward_rate_at_300_°C": {"log10_per_s_in_100_Pa_of_N2": {"ωB97M-V": -47.1, "PBE0-D3(BJ)": -44.4, "r²SCAN-D4": -45.5, "ωB97M(2)": -46.6, "CCSD(T)": -46.9}, "in_ωB97M-V": {"at_high_pressure": {"log10_per_s": -43.6, "Arrhenius_energy_kJ_per_mol": 664, "log10_of_the_prefactor_per_s": 16.9}, "log10_of_the_share_of_10_Pa_of_this_reactant_that_this_step_alone_would_split_at_equilibrium": -24.8}}}], "these_channels_together": {"conditions": "10 Pa of the vapour in 100 Pa of N2. In ωB97M-V at 300 °C the fastest is AlH2F → AlH + HF, which has the rate of its saddle. It's for single molecules, with no oligomer counted.", "fastest_of_them_at_300_°C": {"ωB97M-V": "AlH2F → AlH + HF", "PBE0-D3(BJ)": "AlH2F → AlH + HF", "r²SCAN-D4": "AlH2F → AlF + H2", "ωB97M(2)": "AlH2F → AlH + HF", "CCSD(T)": "AlH2F → AlF + H2"}, "log10_of_the_forward_rate_per_s": {"100 °C": {"ωB97M-V": -34.0, "PBE0-D3(BJ)": -32.4, "r²SCAN-D4": -32.3, "ωB97M(2)": -35.0, "CCSD(T)": -35.0}, "200 °C": {"ωB97M-V": -24.4, "PBE0-D3(BJ)": -23.1, "r²SCAN-D4": -23.0, "ωB97M(2)": -25.2, "CCSD(T)": -25.1}, "300 °C": {"ωB97M-V": -18.1, "PBE0-D3(BJ)": -17.0, "r²SCAN-D4": -17.0, "ωB97M(2)": -18.8, "CCSD(T)": -18.7}, "400 °C": {"ωB97M-V": -13.8, "PBE0-D3(BJ)": -12.8, "r²SCAN-D4": -12.8, "ωB97M(2)": -14.3, "CCSD(T)": -14.2}}, "spread_across_methods_in_powers_of_ten": {"100 °C": 2.7, "200 °C": 2.2, "300 °C": 1.8, "400 °C": 1.5}, "°C_at_which_the_forward_rate_reaches_0.01_per_s": {"ωB97M-V": "over 800", "PBE0-D3(BJ)": "over 800", "r²SCAN-D4": "over 800", "ωB97M(2)": "over 800", "CCSD(T)": "over 800"}, "°C_at_which_AlH2F → AlH + HF_alone_would_split_1%_of_10_Pa_of_its_reactant_at_equilibrium": {"ωB97M-V": "over 800", "PBE0-D3(BJ)": "over 800", "r²SCAN-D4": "over 800", "ωB97M(2)": "over 800", "CCSD(T)": "over 800"}}, "species": [{"species": "AlH2F", "spin_in_ωB97M-V": "singlet", "in_PBE0-D3(BJ)": {"ligands": [{"ligand": "F", "count": 1, "distances_Å": {"Al–F": [1.65]}, "summed_bond_order": 0.66, "intrinsic_charge_e": -0.61}, {"ligand": "H", "count": 2, "distances_Å": {"Al–H": [1.574]}, "summed_bond_order": 0.9, "intrinsic_charge_e": -0.25}], "centre's_charge_e": {"intrinsic": 1.11, "Bader": 2.33}, "dipole_moment_D": 1.42, "highest_filled_level_eV": -8.81, "orbital_gap_eV": 7.37, "zero_point_energy_kJ_per_mol": 40.1, "entropy_at_298_K_J_per_mol_K": 241, "atoms_Å": "Al 0.000 0.000 0.000; F -0.538 0.981 1.213; H -0.295 -1.539 0.144; H 0.760 0.691 -1.192"}}, {"species": "AlHF", "spin_in_ωB97M-V": "doublet", "in_PBE0-D3(BJ)": {"ligands": [{"ligand": "F", "count": 1, "distances_Å": {"Al–F": [1.657]}, "summed_bond_order": 0.68, "intrinsic_charge_e": -0.61}, {"ligand": "H", "count": 1, "distances_Å": {"Al–H": [1.607]}, "summed_bond_order": 0.91, "intrinsic_charge_e": -0.22}], "centre's_charge_e": {"intrinsic": 0.83, "Bader": 1.57}, "atoms_Å": "Al 0.000 0.000 0.000; F 0.586 0.839 1.303; H -0.021 -1.598 0.160"}}, {"species": "H", "spin_in_ωB97M-V": "doublet"}, {"species": "AlH2", "spin_in_ωB97M-V": "doublet", "in_PBE0-D3(BJ)": {"ligands": [{"ligand": "H", "count": 2, "distances_Å": {"Al–H": [1.601]}, "summed_bond_order": 0.94, "intrinsic_charge_e": -0.22}], "centre's_charge_e": {"intrinsic": 0.43, "Bader": 1.45}, "atoms_Å": "Al 0.000 0.000 0.000; H 0.896 1.289 0.314; H -1.083 0.102 -1.176"}}, {"species": "F", "spin_in_ωB97M-V": "doublet"}, {"species": "AlF", "spin_in_ωB97M-V": "singlet", "in_PBE0-D3(BJ)": {"ligands": [{"ligand": "F", "count": 1, "distances_Å": {"Al–F": [1.666]}, "summed_bond_order": 0.71, "intrinsic_charge_e": -0.62}], "centre's_charge_e": {"intrinsic": 0.62, "Bader": 0.92}, "atoms_Å": "Al 0.000 0.000 0.000; F 0.806 0.757 1.246"}}, {"species": "H2", "spin_in_ωB97M-V": "singlet", "in_PBE0-D3(BJ)": {"bond_lengths_Å": {"H–H": [0.74]}, "atoms_Å": "H 0.000 0.000 0.000; H -0.017 0.678 -0.309"}}, {"species": "AlH", "spin_in_ωB97M-V": "singlet", "in_PBE0-D3(BJ)": {"ligands": [{"ligand": "H", "count": 1, "distances_Å": {"Al–H": [1.665]}, "summed_bond_order": 0.94, "intrinsic_charge_e": -0.26}], "centre's_charge_e": {"intrinsic": 0.26, "Bader": 0.78}, "atoms_Å": "Al 0.000 0.000 0.000; H 0.126 -0.850 1.426"}}, {"species": "HF", "spin_in_ωB97M-V": "singlet", "in_PBE0-D3(BJ)": {"bond_lengths_Å": {"F–H": [0.92]}, "atoms_Å": "F 0.000 0.000 0.000; H -0.915 -0.015 -0.076"}}], "relaxed_again_in_plane_waves": {"method": "From the same search, relaxed in rev-vdW-DF2 with the spin held, and with vibrations by finite differences. Its entropy is harmonic, at 1 bar, with softer modes raised to 50 cm⁻¹.", "species": [{"species": "AlH2F", "in_rev-vdW-DF2": {"spin": "singlet", "entropy_at_298_K_J_per_mol_K": 242, "wavenumbers_cm⁻¹_(imaginary_as_negative)": "534 598 744 816 1913 1931"}}]}, "notes_on_the_results": {"doubts": ["The DFT code warned of the saddle of AlH2F → AlF + H2 in ωB97M-V (changed spin), so that method's value is less sure.", "The DFT code warned of the saddle of AlH2F → AlF + H2 in ωB97M(2) (changed spin), so that method's value is less sure.", "The DFT code warned of the saddle of AlH2F → AlF + H2 in r²SCAN-D4 (changed spin), so that method's value is less sure."]}, "run_times": ["search over shapes, conformers and spins, with the learned potential OrbMol-v2, 7 runs (2 to 4 atoms): 10 to 24 s each on 4 vCPUs (AMD EPYC, Intel Xeon).", "rev-vdW-DF2 relaxations and vibrations in plane waves, in the DFT code (4 atoms): 225 s on 8 vCPUs (AMD EPYC).", "single points in four functionals in plane waves, in the DFT code, 14 runs (1 to 4 atoms): 44 to 333 s each on 8 vCPUs (AMD EPYC, Intel Xeon).", "PBE0-D3(BJ) relaxations and vibrations, in the DFT code, 9 runs (1 to 4 atoms): 3 to 40 s each on 4 vCPUs (AMD EPYC).", "single points in four functionals, with PBE0's charges and bond orders, in the DFT code, 12 runs (1 to 4 atoms): 4 to 30 s each on 4 vCPUs (AMD EPYC).", "survey of the ways to fall apart, with the learned potential OrbMol-v2 (4 atoms): 16 s on 4 vCPUs (Intel Xeon).", "CCSD(T) in a triple-zeta basis, and MP2 in a quadruple-zeta one, in the DFT code, 12 runs (1 to 4 atoms): 2 to 10 s each on 4 vCPUs (AMD EPYC).", "search for a saddle point, with the learned potential OrbMol-v2, 2 runs (4 atoms): 29 to 50 s each on 4 vCPUs (AMD EPYC, Intel Xeon).", "PBE0-D3(BJ) saddle search and vibrations, in the DFT code, 2 runs (4 atoms): 35 to 133 s each on 4 vCPUs (AMD EPYC).", "ωB97M-V saddle search, relaxations and vibrations, in the DFT code (4 atoms): 103 s on 4 vCPUs (AMD EPYC)."]}